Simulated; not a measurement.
{"formula": "RbPH", "space_group": "P1", "property": "Bader charges", "method": {"name": "r²SCAN+rVV10, with Bader's analysis of the density", "program": "our DFT code", "known_error": "In our tests on over 100 crystals, our DFT code's and VASP's mean charges of an element differed by 0.01 e in the median, and by about 0.3 e at most, in perchlorates, where our DFT code's match a calculation with all the electrons."}, "notes": ["A Bader charge is not an oxidation state: in a salt it's usually smaller, and in an alloy it also counts how the atoms share the space.", "Our own script averages the atoms' charges, and gives any maximum of the density on a bond between two like atoms of a non-metal or metalloid to those atoms.", "The remaining notes are on the crystal's structure and ground state.", "The gap in r²SCAN+rVV10 is typically 20 to 30% too narrow, by our tests."], "structure": {"cell": {"a": 5.199, "b": 6.235, "c": 6.138, "alpha": 88.7, "beta": 68.26, "gamma": 65.68}, "sites": [["Rb", "1a", 0, 0, 0], ["Rb", "1a", 0.0417, 0.502, 0.4567], ["P", "1a", 0.3843, 0.8814, 0.3725], ["P", "1a", 0.6851, 0.6126, 0.0565], ["H", "1a", 0.3984, 0.738, 0.5597], ["H", "1a", 0.4841, 0.5311, 0.0072]], "relaxed_in": "r²SCAN+rVV10", "starting_structure": "a calculated one from the Alexandria database"}, "values": {"mean_charges_e": {"Rb": 0.8, "P": -0.22, "H": -0.58}, "mean_basin_volumes_Å3": {"Rb": 30.1, "P": 34.9, "H": 11.4}}, "ground_state": {"method": "r²SCAN+rVV10", "program": "our DFT code", "energy_above_hull_meV_per_atom": 23, "magnetic_order": "none"}, "notes_on_the_results": {"notes": ["The basins leave out 8% of the cell, where the density is under 0.001 electrons per bohr³."]}, "run_times": {"this_property": ["Our DFT code, r²SCAN+rVV10 single point with Bader charges (6 atoms, 245 k-points): 13 s on 16 vCPUs (Intel Xeon)."]}}